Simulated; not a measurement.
{"material": "amorphous Hf₀.₆Y₀.₄O₁.₈ on SiGe₃", "family": "amorphous insulators on silicon, germanium and other cubic channels", "design": {"channel": "SiGe3", "host": "Hf", "guest": "Y", "share": 0.4, "nitrogen": 0}, "what": "one cell of amorphous Hf₀.₆Y₀.₄O₁.₈", "formula": "Hf21Y14O63", "method": "Quenched from the melt with the learned potential PET-MAD, which also gave the vibrations, and relaxed with its cell in r²SCAN (our DFT code). The gap with vibrations is from one snapshot, so its difference from the gap at rest is noisy. A gap is at Γ. It passes over one filled level for every 20 anions, and up to as many empty ones that are spread over fewer than ten atoms. The optical permittivity is from r²SCAN in VASP.", "check_against_measurements": {"summary": "This method failed its check, against internal photoemission from one group on 12 channels and photoemission from seven groups on silicon. Between channels, a change in the insulator's conduction edge over the channel's valence edge was 0.68 eV off (root mean square), where 0.5 was allowed and predicting no change gives 0.70. A change of insulator was 0.69 eV off for electrons, against 0.64, and 0.87 for holes, against 0.92. Without silica, both were about twice as far off as predicting no change. Against internal photoemission, the conduction edges of insulators other than silica lay 0.5 eV too low on silicon, on average, and 0.5 eV too high on germanium. Barriers for holes were 0.7 eV too high on average, and Al₂O₃'s and HfO₂'s on silicon 0.9 to 2.3 eV too high. Nine of the alloy channels weren't compared, SiGe among them. The channel's gap, which the barrier for electrons subtracts, is unchecked, as are the density, the permittivity and the bonds.", "properties": {}}, "caveats": ["By our own rule, a cell is partly crystallised if its cations' strongest Bragg peak is over half a perfect crystal's. Glassy ones have 0.15 to 0.4 of it, and some lie between.", "The hybrid's gaps of these glasses can miss those of real films by about 2 eV either way. Silica's is 9.9 eV against a measured 8.9 (Afanas'ev and Stesmans, 2000)."], "quench_ps": 14.1, "partly_crystallised": false, "density_g_cm3": 7.711, "optical_permittivity_zz": 4.005, "gap_ev": {"r2scan": 4.627, "hse06": 5.702, "dielectric_dependent_pbe0": 6.454, "dielectric_dependent_pbe0_with_vibrations": 6.146}, "cations": {"Hf": {"anions_around": 6.381, "median_bond_angstrom": 2.107}, "Y": {"anions_around": 6.929, "median_bond_angstrom": 2.292}}, "largest_force_left_ev_angstrom": 0.037, "structure_from_learned_potential": {"lattice_angstrom": [[10.904, 0.0, 0.0], [0.0, 10.904, 0.0], [0.0, 0.0, 10.904]], "sites_fractional": [["Hf", 0.341, 0.1903, 0.7724], ["O", 0.739, 0.4042, 0.454], ["O", 0.4467, 0.3832, 0.2777], ["O", 0.5252, 0.657, 0.223], ["Hf", 0.8111, 0.3671, 0.0861], ["Y", 0.6676, 0.0726, 0.2507], ["Y", 0.1097, 0.5916, 0.7778], ["Hf", 0.4756, 0.8347, 0.1893], ["O", 0.823, 0.8795, 0.5841], ["O", 0.2175, 0.2833, 0.4868], ["O", 0.1383, 0.9809, 0.1574], ["Hf", 0.436, 0.9642, 0.4703], ["O", 0.4164, 0.5502, 0.4192], ["O", 0.9046, 0.5059, 0.196], ["O", 0.106, 0.5535, 0.9772], ["Y", 0.1633, 0.3756, 0.0356], ["Hf", 0.6803, 0.2112, 0.8476], ["O", 0.6908, 0.8635, 0.8482], ["Hf", 0.3387, 0.5541, 0.2462], ["Y", 0.6109, 0.5208, 0.3464], ["O", 0.2975, 0.7205, 0.1574], ["O", 0.3039, 0.5334, 0.8212], ["O", 0.3887, 0.4951, 0.0719], ["O", 0.037, 0.1628, 0.3167], ["Y", 0.138, 0.0898, 0.4769], ["Hf", 0.1007, 0.3579, 0.5961], ["O", 0.989, 0.4224, 0.4431], ["O", 0.6433, 0.4567, 0.1546], ["Y", 0.9428, 0.6596, 0.0391], ["Hf", 0.8013, 0.4905, 0.8025], ["Hf", 0.7777, 0.9176, 0.0077], ["O", 0.5245, 0.1167, 0.8057], ["O", 0.6429, 0.2717, 0.0206], ["O", 0.4129, 0.3163, 0.6536], ["Hf", 0.0388, 0.551, 0.3122], ["Hf", 0.6261, 0.6184, 0.0515], ["O", 0.5668, 0.9133, 0.3362], ["Hf", 0.4648, 0.4569, 0.7722], ["O", 0.5704, 0.5825, 0.8741], ["O", 0.3248, 0.1068, 0.3795], ["Hf", 0.1679, 0.8211, 0.2787], ["O", 0.5049, 0.7601, 0.0171], ["O", 0.9869, 0.3037, 0.0939], ["O", 0.0201, 0.7254, 0.2203], ["O", 0.1789, 0.4637, 0.2237], ["Y", 0.3339, 0.6714, 0.9579], ["Y", 0.4125, 0.2764, 0.4527], ["O", 0.8033, 0.0878, 0.9348], ["O", 0.5642, 0.9034, 0.5958], ["O", 0.8061, 0.2279, 0.2201], ["O", 0.7873, 0.5281, 0.9833], ["O", 0.2927, 0.2404, 0.1072], ["Y", 0.9698, 0.1654, 0.7985], ["O", 0.4918, 0.1575, 0.1948], ["Y", 0.4904, 0.9492, 0.9155], ["Hf", 0.3195, 0.0863, 0.1948], ["O", 0.3387, 0.8959, 0.3122], ["O", 0.7414, 0.6032, 0.6647], ["O", 0.2874, 0.0275, 0.863], ["O", 0.4638, 0.593, 0.6422], ["O", 0.969, 0.6603, 0.4543], ["O", 0.4087, 0.3124, 0.9007], ["O", 0.9586, 0.8676, 0.9645], ["O", 0.776, 0.1386, 0.698], ["O", 0.1899, 0.5189, 0.6018], ["Hf", 0.4769, 0.3239, 0.0977], ["O", 0.1873, 0.7927, 0.8913], ["Hf", 0.9724, 0.124, 0.1545], ["Hf", 0.252, 0.8862, 0.7182], ["O", 0.7565, 0.7416, 0.0868], ["Hf", 0.3118, 0.6375, 0.5387], ["O", 0.0699, 0.9072, 0.4058], ["Hf", 0.1344, 0.9552, 0.9645], ["O", 0.7384, 0.6592, 0.4126], ["O", 0.7893, 0.0614, 0.4209], ["O", 0.6484, 0.3778, 0.7661], ["Y", 0.8732, 0.8276, 0.3897], ["O", 0.0572, 0.1203, 0.9794], ["O", 0.8508, 0.3226, 0.8859], ["Y", 0.5921, 0.7385, 0.7121], ["O", 0.8498, 0.9825, 0.1801], ["O", 0.5509, 0.1199, 0.4858], ["O", 0.333, 0.821, 0.5522], ["O", 0.16, 0.2746, 0.7651], ["O", 0.1226, 0.7604, 0.6666], ["O", 0.3037, 0.0495, 0.6201], ["O", 0.6117, 0.9558, 0.0921], ["Hf", 0.7019, 0.0263, 0.5762], ["O", 0.4075, 0.8113, 0.7935], ["O", 0.0705, 0.984, 0.7671], ["Hf", 0.8405, 0.5458, 0.5204], ["O", 0.2101, 0.6554, 0.3703], ["O", 0.9208, 0.6523, 0.8291], ["Y", 0.8737, 0.2517, 0.415], ["O", 0.9974, 0.1981, 0.5804], ["O", 0.368, 0.954, 0.0784], ["Y", 0.9378, 0.8325, 0.7423], ["O", 0.9467, 0.4575, 0.6836]]}, "structure_after_r2scan": {"lattice_angstrom": [[10.588, -0.116, 0.001], [-0.116, 10.955, 0.13], [0.001, 0.13, 11.145]], "sites_fractional": [["Hf", 0.3408, 0.1887, 0.7706], ["O", 0.7371, 0.4021, 0.454], ["O", 0.4467, 0.3827, 0.2815], ["O", 0.5279, 0.6559, 0.2168], ["Hf", 0.8153, 0.3647, 0.0812], ["Y", 0.6745, 0.0676, 0.2483], ["Y", 0.1052, 0.5921, 0.7748], ["Hf", 0.4743, 0.8325, 0.1843], ["O", 0.8226, 0.8808, 0.5899], ["O", 0.2207, 0.2841, 0.4894], ["O", 0.1353, 0.9821, 0.1623], ["Hf", 0.4385, 0.9613, 0.4645], ["O", 0.4229, 0.5534, 0.4177], ["O", 0.8949, 0.4987, 0.1998], ["O", 0.1091, 0.5603, 0.9789], ["Y", 0.1863, 0.3826, 0.0148], ["Hf", 0.6816, 0.2131, 0.8485], ["O", 0.7009, 0.8623, 0.8475], ["Hf", 0.3375, 0.5527, 0.2479], ["Y", 0.6178, 0.5191, 0.3373], ["O", 0.2962, 0.7207, 0.1583], ["O", 0.2945, 0.5209, 0.8349], ["O", 0.3845, 0.492, 0.0744], ["O", 0.0447, 0.1661, 0.3146], ["Y", 0.1345, 0.0901, 0.4793], ["Hf", 0.1019, 0.3577, 0.5952], ["O", 0.9921, 0.4239, 0.4461], ["O", 0.6374, 0.4515, 0.1483], ["Y", 0.9448, 0.6605, 0.0392], ["Hf", 0.7999, 0.493, 0.8052], ["Hf", 0.7817, 0.9191, 0.0097], ["O", 0.5234, 0.1174, 0.8066], ["O", 0.643, 0.2686, 0.0191], ["O", 0.4161, 0.3176, 0.6551], ["Hf", 0.0346, 0.5493, 0.3089], ["Hf", 0.6216, 0.6162, 0.047], ["O", 0.5705, 0.9076, 0.334], ["Hf", 0.4593, 0.4575, 0.7727], ["O", 0.5658, 0.5835, 0.8731], ["O", 0.325, 0.1046, 0.3818], ["Hf", 0.1629, 0.821, 0.2815], ["O", 0.5005, 0.7601, 0.0145], ["O", 0.996, 0.3067, 0.0822], ["O", 0.0171, 0.7218, 0.2191], ["O", 0.1733, 0.467, 0.2202], ["Y", 0.3242, 0.6681, 0.9602], ["Y", 0.419, 0.2745, 0.4571], ["O", 0.8039, 0.0879, 0.9323], ["O", 0.5657, 0.9052, 0.5933], ["O", 0.8107, 0.2285, 0.217], ["O", 0.786, 0.5261, 0.9833], ["O", 0.2875, 0.2414, 0.119], ["Y", 0.9729, 0.1628, 0.8001], ["O", 0.4959, 0.1559, 0.1971], ["Y", 0.4881, 0.9471, 0.9146], ["Hf", 0.3179, 0.0855, 0.2004], ["O", 0.3396, 0.8985, 0.3057], ["O", 0.7409, 0.604, 0.6662], ["O", 0.2909, 0.0246, 0.8589], ["O", 0.4568, 0.596, 0.6476], ["O", 0.9684, 0.6575, 0.4529], ["O", 0.3955, 0.3085, 0.9034], ["O", 0.9626, 0.8659, 0.9707], ["O", 0.7746, 0.1409, 0.7008], ["O", 0.1945, 0.521, 0.6064], ["Hf", 0.48, 0.3228, 0.1052], ["O", 0.1864, 0.7963, 0.8909], ["Hf", 0.9838, 0.1303, 0.1524], ["Hf", 0.2483, 0.8883, 0.7175], ["O", 0.7545, 0.7398, 0.0826], ["Hf", 0.3143, 0.6388, 0.5318], ["O", 0.0684, 0.9059, 0.4054], ["Hf", 0.1461, 0.9551, 0.9724], ["O", 0.7327, 0.6585, 0.4212], ["O", 0.7954, 0.0602, 0.4209], ["O", 0.6432, 0.38, 0.772], ["Y", 0.866, 0.8252, 0.4042], ["O", 0.0657, 0.1165, 0.9782], ["O", 0.8539, 0.3255, 0.8822], ["Y", 0.5928, 0.7419, 0.712], ["O", 0.8538, 0.9895, 0.1727], ["O", 0.5552, 0.1184, 0.4836], ["O", 0.3294, 0.8223, 0.5481], ["O", 0.1579, 0.2737, 0.7612], ["O", 0.1137, 0.7635, 0.6714], ["O", 0.3011, 0.0512, 0.6205], ["O", 0.6097, 0.9535, 0.0917], ["Hf", 0.7064, 0.0312, 0.5768], ["O", 0.4082, 0.8127, 0.79], ["O", 0.0685, 0.9855, 0.767], ["Hf", 0.8393, 0.5427, 0.5257], ["O", 0.2101, 0.6533, 0.3683], ["O", 0.9185, 0.6521, 0.8336], ["Y", 0.877, 0.2549, 0.4068], ["O", 0.9933, 0.2002, 0.5763], ["O", 0.3582, 0.9578, 0.0743], ["Y", 0.9288, 0.836, 0.7539], ["O", 0.9471, 0.462, 0.6832]]}, "run_times": ["r²SCAN and HSE06 on the channel's crystal in our DFT code (8 atoms): 227 s on 16 vCPUs (AMD EPYC).", "melt, quench and vibrations of the glass with PET-MAD, 6 runs (98 atoms): 840 to 2,574 s each on 4 vCPUs (AMD EPYC, Intel Xeon).", "r²SCAN relaxation of the glass in our DFT code, 6 runs (98 atoms): 110 to 1,325 s each on 16 vCPUs (AMD EPYC, Intel Xeon).", "levels of the glass in our DFT code, once with HSE06 and twice with dielectric-dependent PBE0, 6 runs (98 atoms): 412 to 1,794 s each on 16 vCPUs (AMD EPYC, Intel Xeon).", "melt and quench of the insulator on the channel with PET-MAD, 10 runs (216 atoms): 558 to 993 s each on 16 vCPUs (AMD EPYC, Intel Xeon).", "r²SCAN relaxation of the stack in our DFT code, 10 runs (216 atoms): 238 to 813 s each on 16 vCPUs (AMD EPYC, Intel Xeon)."]}